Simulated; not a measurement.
{"formula": "CaFe2Ti2(PO4)6", "space_group": "R3", "property": "electronic permittivity and Born charges", "method": {"name": "HSE06 perturbation theory, with the ions held, on the structure from r²SCAN+U (U = 2.5 eV on Fe and 1.4 eV on Ti), in its magnetic order", "program": "dft", "known_error": "In our tests of HSE06 on 15 magnetic insulators, beside four in which it gave no value or didn't finish, the electronic permittivity was typically 6% from the measured one, and no crystal's mean error was much over 10%, except in two compounds of Eu, whose values were 20 and 51% too high."}, "notes": ["The indices and the reflectance, at normal incidence, hold well below the gap and above the vibrations, and the polarisability is by Clausius and Mossotti's relation. A single permittivity is a mean over directions, and the single index and the reflectance follow from the mean electronic permittivity. The principal indices are listed lowest first, and the birefringence is their spread.", "Tensors have x along a and y in the plane of a and b, and a Born tensor is that of the atom at its site's listed position, with a row for each direction of the field. An element's sites are numbered in the structure's order.", "The structure's stability wasn't tested in HSE06.", "The remaining notes are on the crystal's structure and ground state.", "In our tests on oxides, the gap in r²SCAN with a U missed measured ones by 0.5 eV on average, and was about as often too wide as too narrow.", "r²SCAN+U can choose the wrong magnetic order, or give one to a crystal that really has none."], "caution": "Some of these results are doubtful; see the notes after them.", "values": {"electronic_permittivity": 6.68, "refractive_index": 2.59, "principal_refractive_indices": [2.452, 2.649, 2.649], "birefringence": 0.197, "reflectance_below_the_gap": 0.196, "electronic_polarisability_Å3_per_formula_unit": 68.5, "electronic_permittivity_tensor": [[7.02, 0, 0], [0, 7.02, 0], [0, 0, 6.01]], "born_charges_e": [{"site": "Ca", "mean": 2.81, "tensor": [[3.4, -0.36, 0], [0.36, 3.4, 0], [0, 0, 1.64]]}, {"site": "Fe1", "mean": 8.5, "tensor": [[8.22, -3.9, 0], [3.9, 8.22, 0], [0, 0, 9.07]]}, {"site": "Fe2", "mean": -1.49, "tensor": [[-1.6, 0.48, 0], [-0.48, -1.6, 0], [0, 0, -1.27]]}, {"site": "Ti1", "mean": 6.09, "tensor": [[7.69, -1.38, 0], [1.38, 7.69, 0], [0, 0, 2.89]]}, {"site": "Ti2", "mean": 6.0, "tensor": [[4.84, 0.57, 0], [-0.57, 4.84, 0], [0, 0, 8.31]]}, {"site": "P1", "mean": 4.93, "tensor": [[5.06, 0.32, 0.2], [-4.66, 2.62, 2.63], [-1.67, -0.37, 7.11]]}, {"site": "P2", "mean": 4.76, "tensor": [[4.29, 4.82, 1.84], [-0.53, 8.35, 1.76], [1.23, -3.33, 1.64]]}, {"site": "O1", "mean": -3.22, "tensor": [[-4.43, 1.32, -1.74], [1.16, -2.63, 1.66], [-1.67, 0.62, -2.6]]}, {"site": "O2", "mean": -2.37, "tensor": [[-1.32, 0.05, -0.31], [1.97, -3.87, 0.91], [-1.22, 1.77, -1.92]]}, {"site": "O3", "mean": -1.15, "tensor": [[-0.46, -0.04, 0.34], [2.17, -0.55, -2.49], [1.73, -0.48, -2.42]]}, {"site": "O4", "mean": -2.28, "tensor": [[-0.81, -0.1, 0.16], [1.45, -4.59, -1.32], [0.13, -0.44, -1.43]]}, {"site": "O5", "mean": -2.22, "tensor": [[-0.86, -0.38, 0.11], [-0.07, -1.89, -0.75], [-1.02, -1.75, -3.89]]}, {"site": "O6", "mean": -2.25, "tensor": [[-3.64, -0.48, -2.38], [-0.91, -1.95, -1.06], [-0.86, 0.28, -1.16]]}, {"site": "O7", "mean": -0.31, "tensor": [[-2.35, -1.76, 2.23], [0.19, 0.28, -0.82], [-0.4, -0.99, 1.15]]}, {"site": "O8", "mean": -3.2, "tensor": [[-1.8, -0.06, -0.11], [-0.12, -4.45, -1.52], [0.13, -1.63, -3.35]]}]}, "structure": {"cell": {"a": 8.273, "c": 22.185}, "sites": [["Ca", "3a", 0, 0, -0.0003], ["Fe", "3a", 0, 0, 0.1473], ["Fe", "3a", 0, 0, 0.6473], ["Ti", "3a", 0, 0, 0.3537], ["Ti", "3a", 0, 0, 0.853], ["P", "9b", 0.0037, 0.2852, 0.747], ["P", "9b", 0.0427, 0.6637, 0.918], ["O", "9b", 0.0192, 0.8102, 0.1919], ["O", "9b", -0.0271, 0.805, 0.9133], ["O", "9b", 0.0846, 0.219, 0.6955], ["O", "9b", 0.0825, 0.2246, 0.4004], ["O", "9b", 0.144, 0.4756, 0.4733], ["O", "9b", 0.1872, 0.7385, 0.969], ["O", "9b", 0.2022, 0.7494, 0.2633], ["O", "9b", 0.1447, 0.4937, 0.7503]], "relaxed_in": "r²SCAN+U (U = 2.5 eV on Fe and 1.4 eV on Ti)", "starting_structure": "a calculated one from the Materials Project"}, "ground_state": {"method": "r²SCAN+U", "program": "dft", "energy_above_hull_meV_per_atom": 53, "magnetic_order": "ferromagnetic", "kind_of_order_is_decided_in_this_method": false}, "notes_on_the_results": {"notes": ["For one entry of the Born tensor of the site Fe2, r²SCAN+U gives 0.58 e and HSE06 gives −1.60 e. So large a difference is rare in our runs, and either calculation's Born charges may be far off, as may any figure that rests on them.", "Where the gap without exact exchange is narrow or closed, as it is here, HSE06's electronic permittivity can be far off.", "The remaining notes are on the crystal's structure and ground state.", "The crystal's relaxation moved far from the starting structure.", "The magnetic order is undecided, since the lowest states are too close to rank with confidence."]}, "run_times": {"this_property": ["HSE06 single point (35 atoms, 25 k-points, spin-polarised): 12 min on 16 vCPUs (Intel Xeon).", "HSE06 DFPT permittivity and Born charges with their ground state (35 atoms, 25 k-points, further k-points of its own for the field's response, spin-polarised): 35 min on 32 vCPUs (Intel Xeon).", "Together these used 22 vCPU-hours."]}}